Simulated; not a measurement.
{"property": "hyperfine couplings of a paramagnetic defect, as ESR and ENDOR would see them", "host": "silicon", "formula": "Si", "defect": "Mn on a site of Si", "symbol": "Mn_Si", "charge": 0, "spin_S": "3/2", "method": "Every coupling is calculated by DFT, and not measured, in the plane-wave PAW program VASP 6.6.1 (a patched build), with the tensors as in Szász, Hornos, Marsman and Gali (Phys. Rev. B 88, 075202). Each is under its method's name: the screened hybrid HSE06; DD-PBE0, an unscreened hybrid with a share of 1/ε∞ = 0.089 of exact exchange (with ε∞ from HSE06 in our DFT code); the meta-GGA r²SCAN; or the GGA PBEsol. With less exact exchange a trapped carrier tends to spread further. The cell has 216 sites, on r²SCAN's lattice from our DFT code, with the Γ point alone, a cutoff of 400 eV and the PAW files Mn_pv and Si_GW. The starting structure and the spin came from an earlier search over sites, shapes and spins, in r²SCAN and HSE06 in our DFT code. That state was first relaxed more tightly in HSE06 in that program. HSE06 relaxed it at that spin, aiming at forces under 0.05 eV/Å. Each method was then made self-consistent at that one structure and spin, from HSE06's orbitals. To show the one k-point's error, which is probably smaller in the hybrids, PBEsol was also run on a 2×2×2 Monkhorst–Pack mesh. The contact term includes VASP's perturbative term for the core's polarisation at Mn, which VASP finds with a GGA's potential in every method. It leaves out the frozen core's polarisation at Si. No zero-field splitting is given, since this method can't give one for spins on heavier atoms or on separate anions. The calculation is scalar-relativistic, with no spin–orbit coupling, and so has no g shift and no orbital term. It has no vibrations either. Nuclear spins, moments and abundances are from EasySpin's table, after Stone (IAEA INDC(NDS)-0658 and 0650).", "lab_check": "For transition-metal guests' own nuclei, the method missed its check against 28 measured couplings: HSE06's median error in a coupling's size was 39%, with 8 within 30%. DD-PBE0's was 39%, r²SCAN's 51% and PBEsol's 48%. Even the 16 d³ and d⁵ ions of V to Fe, which have little orbital moment, were all too small in size in HSE06, by 30 to 57%. The 5 d⁷ and d⁸ ions of Co, Ni and Cu, whose orbital term is left out, were all too large, by 15 to 216%. For nuclei other than transition-metal guests' own, the method passed its check against 73 measured couplings of 45 centres: HSE06's median error in a coupling's size was 7%, with 65 within 30%. DD-PBE0's was 7%, r²SCAN's 10% and PBEsol's 19%. HSE06's median error in 16 measured quadrupole couplings' sizes was 8%, and 58 of 71 centres had the point group of their source's model. Signs weren't checked, and many of the measured values were read from abstracts or from others' tables. Another 8 measured centres have no finished calculation.", "known_error": "In tests in HSE06 on a few centres, the largest coupling of the atom with the most spin changed by up to 7% in a cell twice as large (5 centres, in SiC, AlN, Si₃N₄ and HfO₂), by up to 3% with a higher cutoff and finer grids (9 centres), and by under 1% when relaxed further (10). In the first two of those tests, weaker couplings changed by up to 11% and 6%. All of those were at the Γ point. For five more centres in smaller cells of InGaZnO₄, In₂O₃ and ZnO, three of them at a mean-value point, the higher cutoff and finer grids changed none by over 4%. In narrower gaps the spin reaches further, and the errors are larger: for Se⁺ in Si, in PBEsol, 512 sites on a mesh changed the nearest Si's coupling by about 20%, and a weaker one by over a factor of two. Each PAW file was tested on a few small radicals or free ions, against all-electron X2C in PySCF in the same functional, with the coupling's operator by our own code. Each isotope below has VASP's error in a for the worst test with s-like spin, and for the worst with pure p or d spin, whose a comes from polarisation alone, where there was such a test. Those errors are percentages of the all-electron HSE06 value, and a positive one lies on the side away from zero. With p or d spin, much of r²SCAN's and PBEsol's difference from HSE06 in a is this error in the core's treatment, so b and the atoms' spins compare the functionals more fairly. The field gradients weren't tested in that way. Quadrupole couplings of B, Zn, Ga, Ge and In may be somewhat off. Searching 47 defects again, with three times the random moves, found a state that was over 0.1 eV lower at 5 of their 154 stable charges (3%), all in oxides.", "definitions": "Couplings are for H = S·A·I, with the state's whole spin S, and include the sign of the isotope's magnetic moment. The isotropic part a is the contact term. The axial part b is half of the dipolar principal value of largest size, so an axial tensor has a + 2b along its axis and a − b across it. At g = 2, 28.0 MHz splits a line by 1 mT. Vzz is the electric field gradient's principal value of largest size, and η is |Vxx − Vyy|/|Vzz|. In the methods other than HSE06, b and Vzz are from the principal values whose axes lie nearest to HSE06's. An atom's spin is the net spin, in electrons, of all the space that is nearer to it than to any other atom, so a vacancy's is shared among its neighbours. The parts by angular momentum are those within its PAW sphere, which misses much of a diffuse orbital and can take in some of a neighbour's. Places are in Å from the defect's middle. They and the axes are in the Cartesian frame of the primitive cell below. A small v is a vacancy.", "notes": ["In PBEsol on the mesh the spin on its main atom has another shape than in HSE06, so the electronic state there is probably another one.", "In HSE06 the opposed spins add to -0.91, with up to -0.17 on one atom. If that is a further unpaired electron, and not just polarisation, one determinant isn't a pure spin state, and these couplings lack the projection on to one, which can change them by a third or more.", "Spin lies in the d shell of Mn. Except in high-spin d⁵ and octahedral d³, the missing orbital term can change its couplings by up to a factor of three, or even their sign."], "structure_in_HSE06": {"in_words": "One Mn lies on a 4-fold site of Si, with 4 Si at 2.46 Å.", "atoms_as_element_x_y_z_spin": ["Mn 0.00 0.00 0.00 4.15", "Si -1.38 -1.49 1.38 -0.17", "Si 1.39 1.49 1.38 -0.17", "Si -1.38 1.49 -1.39 -0.17", "Si 1.38 -1.49 -1.39 -0.17"]}, "spin_on_all_atoms_by_element": {"HSE06": {"Mn": 4.15, "Si": -1.15}, "DD-PBE0": {"Mn": 3.76, "Si": -0.76}, "r²SCAN": {"Mn": 3.83, "Si": -0.83}, "PBEsol": {"Mn": 3.42, "Si": -0.42}, "PBEsol on the mesh": {"Mn": 3.44, "Si": -0.45}}, "isotopes": {"⁵⁵Mn": {"I": "5/2", "γ/2π_MHz/T": 10.529, "Q_barn": 0.33, "natural_abundance_percent": 100.0, "tests_on_radicals": {"with pure d spin": {"all_electron_a_in_HSE06_MHz": -291, "VASP's_error_percent": {"HSE06": -9, "r²SCAN": 13, "PBEsol": 0}}}}, "²⁹Si": {"I": "1/2", "γ/2π_MHz/T": -8.465, "natural_abundance_percent": 4.6832, "tests_on_radicals": {"with s-like spin": {"all_electron_a_in_HSE06_MHz": -416, "VASP's_error_percent": {"HSE06": 1, "r²SCAN": -5, "PBEsol": 2}}, "with pure p spin": {"all_electron_a_in_HSE06_MHz": -145, "VASP's_error_percent": {"HSE06": 3, "r²SCAN": -15, "PBEsol": 8}}, "VASP's_error_in_b_in_HSE06_percent": -1}}}, "about_the_shells": "No symmetry was imposed on the runs. The approximate point group has those of the crystal's operations that keep the nearby atoms within 0.07 Å (0.2 Å in a flexible network, if its bonds match), and the main spins and their couplings within 15%, in HSE06 or on a mesh if one was run. Spins and tensors are averaged over it, since the supercell and its k-point often have less symmetry than the defect. Where they split like nuclei by more than that, the group found is too low. A shell is the nuclei of one element that lie about as far from the defect's middle and whose principal values match within about 5% of the largest, by symmetry or by chance. Its values are their mean, and its place, neighbours and axis are those of one of them. Only the defect's own atoms, those with the most spin and the most strongly coupled are given, and none that lies nearly as close to the defect's image in the next cell. The values are for one frozen structure, whose spin can be gathered on fewer atoms than ESR finds. A real centre that hops or tunnels between like distortions shows their average, and one on another of the host's sites may differ.", "approximate_point_group": "D2d", "shells": [{"nucleus": "⁵⁵Mn", "count": 1, "role": "the defect's own and the one with the most spin in HSE06", "place_Å": "0.00 0.00 0.00", "neighbours": "4 Si at 2.46 Å", "spin_on_each_atom": {"HSE06": 4.147, "DD-PBE0": 3.761, "r²SCAN": 3.834, "PBEsol": 3.419, "PBEsol on the mesh": 3.445}, "spin_in_its_sphere_in_HSE06": {"s": 0.041, "p": -0.002, "d": 3.891}, "isotropic_a_MHz": {"HSE06": -46.3, "DD-PBE0": -37.9, "r²SCAN": 26.6, "PBEsol": -34.0, "PBEsol on the mesh": -33.1}, "core's_part_of_a_in_HSE06_MHz": -336, "axial_b_MHz": {"HSE06": 8.93, "DD-PBE0": 3.77, "r²SCAN": 5.32, "PBEsol": 0.77, "PBEsol on the mesh": -0.91}, "principal_values_in_HSE06_MHz": [-55.2, -55.2, -28.5], "axis_of_b_in_HSE06": "0.00 1.00 0.00", "quadrupole_coupling_eQVzz/h_MHz": {"HSE06": -56.3, "DD-PBE0": -47.7, "r²SCAN": -47.9, "PBEsol": -40.0, "PBEsol on the mesh": -34.3}, "η_in_HSE06": 0.0}, {"nucleus": "²⁹Si", "count": 4, "place_Å": "1.38 -1.49 -1.39", "from_the_nearest_atom_with_the_most_spin_Å": 2.46, "neighbours": "3 Si at 2.33 to 2.37 Å and 1 Mn at 2.46 Å", "spin_on_each_atom": {"HSE06": -0.172, "DD-PBE0": -0.109, "r²SCAN": -0.121, "PBEsol": -0.056, "PBEsol on the mesh": -0.07}, "spin_in_its_sphere_in_HSE06": {"s": -0.015, "p": -0.088, "d": 0.004}, "isotropic_a_MHz": {"HSE06": 41.0, "DD-PBE0": 32.2, "r²SCAN": 37.7, "PBEsol": 28.0, "PBEsol on the mesh": 26.9}, "axial_b_MHz": {"HSE06": 7.17, "DD-PBE0": 4.74, "r²SCAN": 5.05, "PBEsol": 2.72, "PBEsol on the mesh": 3.31}, "principal_values_in_HSE06_MHz": [55.4, 34.4, 33.3], "axis_of_b_in_HSE06": "0.62 -0.48 -0.62"}, {"nucleus": "²⁹Si", "count": 8, "place_Å": "-2.75 -2.77 -0.01", "from_the_nearest_atom_with_the_most_spin_Å": 3.9, "neighbours": "4 Si at 2.33 to 2.36 Å", "spin_on_each_atom": {"HSE06": 0.0, "DD-PBE0": 0.003, "r²SCAN": 0.004, "PBEsol": 0.006, "PBEsol on the mesh": 0.005}, "spin_in_its_sphere_in_HSE06": {"s": 0.002, "d": -0.001}, "isotropic_a_MHz": {"HSE06": -5.2, "DD-PBE0": -5.39, "r²SCAN": -5.51, "PBEsol": -5.65, "PBEsol on the mesh": -5.86}, "axial_b_MHz": {"HSE06": -0.29, "DD-PBE0": -0.37, "r²SCAN": -0.41, "PBEsol": -0.43, "PBEsol on the mesh": -0.38}, "principal_values_in_HSE06_MHz": [-5.78, -4.99, -4.83], "axis_of_b_in_HSE06": "0.42 0.76 0.50"}, {"nucleus": "²⁹Si", "count": 4, "place_Å": "-4.07 -1.36 4.07", "from_the_nearest_atom_with_the_most_spin_Å": 5.91, "neighbours": "4 Si at 2.36 to 2.37 Å", "spin_on_each_atom": {"HSE06": -0.022, "DD-PBE0": -0.017, "r²SCAN": -0.018, "PBEsol": -0.012, "PBEsol on the mesh": -0.01}, "spin_in_its_sphere_in_HSE06": {"s": -0.001, "p": -0.009, "d": -0.001}, "isotropic_a_MHz": {"HSE06": 2.95, "DD-PBE0": 1.9, "r²SCAN": 2.96, "PBEsol": 1.31, "PBEsol on the mesh": 0.57}, "axial_b_MHz": {"HSE06": 0.97, "DD-PBE0": 0.7, "r²SCAN": 0.74, "PBEsol": 0.46, "PBEsol on the mesh": 0.43}, "principal_values_in_HSE06_MHz": [4.89, 2.06, 1.91], "axis_of_b_in_HSE06": "0.62 0.48 -0.62"}, {"nucleus": "²⁹Si", "count": 4, "place_Å": "-2.69 0.01 -2.70", "from_the_nearest_atom_with_the_most_spin_Å": 3.81, "neighbours": "4 Si at 2.36 to 2.37 Å", "spin_on_each_atom": {"HSE06": -0.02, "DD-PBE0": -0.012, "r²SCAN": -0.011, "PBEsol": -0.005, "PBEsol on the mesh": -0.003}, "spin_in_its_sphere_in_HSE06": {"s": 0.001, "p": -0.006, "d": -0.002}, "isotropic_a_MHz": {"HSE06": -2.46, "DD-PBE0": -3.76, "r²SCAN": -3.75, "PBEsol": -4.99, "PBEsol on the mesh": -4.81}, "axial_b_MHz": {"HSE06": 0.63, "DD-PBE0": 0.35, "r²SCAN": 0.34, "PBEsol": 0.21, "PBEsol on the mesh": 0.07}, "principal_values_in_HSE06_MHz": [-3.41, -2.77, -1.19], "axis_of_b_in_HSE06": "0.67 0.32 0.67"}, {"nucleus": "²⁹Si", "count": 4, "place_Å": "-5.44 0.00 5.44", "from_the_nearest_atom_with_the_most_spin_Å": 7.69, "neighbours": "4 Si at 2.36 Å", "spin_on_each_atom": {"HSE06": -0.011, "DD-PBE0": -0.009, "r²SCAN": -0.01, "PBEsol": -0.007, "PBEsol on the mesh": -0.005}, "spin_in_its_sphere_in_HSE06": {"p": -0.005}, "isotropic_a_MHz": {"HSE06": 1.24, "DD-PBE0": 0.86, "r²SCAN": 1.41, "PBEsol": 0.62, "PBEsol on the mesh": 0.48}, "axial_b_MHz": {"HSE06": 0.49, "DD-PBE0": 0.39, "r²SCAN": 0.42, "PBEsol": 0.29, "PBEsol on the mesh": 0.21}, "principal_values_in_HSE06_MHz": [2.23, 0.76, 0.73], "axis_of_b_in_HSE06": "0.67 -0.34 -0.67"}], "agreement_between_methods": {"about": "Each is against HSE06. The overlap is 1 − Σ|s − s′|/Σ(|s| + |s′|) over all atoms, and is 1 where their spins are the same. The counts and the mean are over the shells above that have a principal value of 5 MHz or more in HSE06, and the mean is of the changes' sizes, in the principal value whose axis lies nearest to that of HSE06's largest.", "DD-PBE0": {"overlap_of_the_atoms'_spins": 0.92, "shells_with_the_same_sign_of_a": "3 of 3", "same_strongest_shell": true, "mean_change_in_the_largest_principal_value_percent": 18}, "r²SCAN": {"overlap_of_the_atoms'_spins": 0.93, "shells_with_the_same_sign_of_a": "2 of 3", "same_strongest_shell": true, "mean_change_in_the_largest_principal_value_percent": 54}, "PBEsol": {"overlap_of_the_atoms'_spins": 0.84, "shells_with_the_same_sign_of_a": "3 of 3", "same_strongest_shell": false, "mean_change_in_the_largest_principal_value_percent": 30}}, "host_crystal": {"space_group": "Fd-3m", "primitive_cell_Å": ["0.0000 2.7221 -2.7221", "-2.7221 -2.7221 0.0000", "0.0000 2.7221 2.7221"], "supercell_matrix": [[-3, -6, -3], [-3, 0, 3], [-3, 0, -3]], "nearest_image_Å": 16.3}, "run_times": ["a rough start in PBEsol or PBEsol+U, an HSE06 relaxation, and the couplings in HSE06 and then in the three other methods, and in PBEsol on a mesh, in VASP (216 atoms): 14,460 s on 32 vCPUs (Intel Xeon)."]}